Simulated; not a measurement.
{"formula": "SrSi2O5", "space_group": "Cmce", "property": "phonon spectrum", "method": {"name": "harmonic phonons by finite displacements in r²SCAN", "program": "The DFT code for the forces and phonopy 4.13 for the interpolation, with our own scripts for the force constants and sums", "known_error": "In our tests of r²SCAN on insulators without moments, the highest optical frequency at Γ, without any longitudinal shift, was typically 1.3% from the measured one (91 crystals) and the entropy at 298 K 1.2% (62), with nine in ten within about 6 and 4%, but one soft polar mode was 30% too low."}, "notes": ["The force constants are from frozen waves at 12 distinct wavevectors, on a superlattice that is at least 18 Å across.", "The LO–TO splitting is from Born charges and ε∞ found by perturbation theory with r²SCAN.", "The sums over the modes are given whether or not the crystal survives to each temperature, and leave out anharmonicity and thermal expansion.", "An instability between the calculated wavevectors could be missed, as could a weak one to a uniform strain.", "The Debye temperature is that of a Debye spectrum with the same mean frequency, and can lie far from the usual one, which rests on the sound waves.", "The dispersion's lines are in the reciprocal axes of the conventional cell, and run from Γ up to the wave that doubles the primitive cell. A point with * is interpolated, which is least sure for the lowest branches, and can make a real mode imaginary. At ζ = 0 the longitudinal modes have their shift for that direction. Only the lowest and the highest modes are listed, and … stands for the rest.", "Wavevectors q are in the reciprocal axes of the conventional cell. After ≡ comes the shortest equivalent one.", "The remaining notes are on the crystal's structure and ground state.", "The gap in r²SCAN is typically 20 to 30% too narrow, by our tests."], "caution": "The crystal's structure or ground state is in some doubt; see the notes after the results.", "structure": {"cell": {"a": 5.242, "b": 9.29, "c": 13.467}, "sites": [["Sr", "8f", 0, 0.1591, 0.0836], ["Si", "8f", 0, 0.008, 0.6381], ["Si", "8f", 0, 0.1764, 0.8172], ["O", "8e", 0.25, 0.2515, 0.25], ["O", "8f", 0, 0.0144, 0.7569], ["O", "8f", 0, 0.1626, 0.3977], ["O", "16g", 0.2455, 0.0924, 0.9066]], "relaxed_in": "r²SCAN", "starting_structure": "a measured one from the Crystallography Open Database"}, "values": {"has_imaginary_modes": false, "highest_frequency_cm-1": 1124, "optical_frequencies_at_gamma_cm-1": [60, 64, 100, 103, 110, 111, 114, 134, 135, 138, 154, 175, 176, 183, 190, 206, 216, 217, 218, 253, 257, 259, 276, 282, 293, 300, 302, 306, 339, 344, 348, 351, 360, 366, 366, 369, 372, 388, 391, 401, 408, 411, 411, 435, 441, 451, 452, 480, 482, 483, 485, 495, 502, 502, 503, 511, 517, 548, 583, 587, 609, 610, 632, 632, 633, 634, 659, 660, 667, 682, 688, 732, 743, 745, 745, 799, 803, 806, 810, 814, 816, 826, 833, 841, 842, 871, 873, 874, 874, 1003, 1003, 1041, 1124], "frequencies_at_zone_boundary_cm-1": {"q = (0, 0, 1/2)": [38, 38, 40, 40, 76, 76, 111, 111, 123, 123, 127, 127, 174, 174, 176, 176, 187, 187, 210, 210, 218, 218, 256, 256, 266, 266, 292, 292, 296, 296, 318, 318, 349, 349, 361, 361, 367, 367, 368, 368, 390, 390, 408, 408, 410, 410, 439, 439, 451, 451, 483, 483, 487, 487, 490, 490, 508, 508, 514, 514, 584, 584, 609, 609, 632, 632, 634, 634, 659, 659, 666, 666, 685, 685, 738, 738, 745, 745, 801, 801, 809, 809, 815, 815, 829, 829, 842, 842, 873, 873, 874, 874, 1003, 1003, 1124, 1124], "q = (1, 0, 0) ≡ (0, 1, 0)": [85, 89, 93, 99, 123, 126, 131, 135, 138, 145, 159, 171, 174, 177, 179, 185, 197, 210, 232, 252, 257, 259, 263, 268, 270, 273, 299, 308, 338, 342, 346, 355, 364, 371, 371, 373, 383, 384, 403, 406, 410, 413, 416, 417, 418, 421, 440, 441, 451, 462, 464, 464, 469, 470, 484, 488, 519, 519, 555, 555, 556, 561, 591, 593, 593, 594, 605, 630, 640, 641, 642, 643, 684, 712, 743, 743, 743, 753, 794, 797, 798, 805, 810, 819, 822, 826, 862, 877, 927, 933, 955, 960, 1006, 1009, 1025, 1040], "q = (1/2, 1/2, 0)": [85, 85, 96, 96, 126, 126, 141, 141, 155, 155, 161, 161, 187, 187, 202, 202, 211, 211, 220, 220, 268, 268, 275, 275, 322, 322, 326, 326, 330, 330, 332, 332, 369, 369, 373, 373, 392, 392, 399, 399, 413, 413, 414, 414, 429, 429, 434, 434, 452, 452, 473, 473, 478, 478, 495, 495, 511, 511, 520, 520, 531, 531, 584, 584, 618, 618, 622, 622, 646, 646, 648, 648, 696, 696, 706, 706, 790, 790, 792, 792, 826, 826, 829, 829, 840, 840, 842, 842, 916, 916, 942, 942, 1016, 1016, 1031, 1031], "q = (1/2, 1/2, 1/2)": [86, 86, 96, 96, 126, 126, 141, 141, 156, 156, 163, 163, 182, 182, 203, 203, 212, 212, 219, 219, 269, 269, 274, 274, 324, 324, 326, 326, 330, 330, 331, 331, 368, 368, 373, 373, 395, 395, 398, 398, 411, 411, 411, 411, 431, 431, 432, 432, 458, 458, 474, 474, 475, 475, 498, 498, 510, 510, 520, 520, 528, 528, 586, 586, 618, 618, 622, 622, 647, 647, 648, 648, 695, 695, 707, 707, 790, 790, 793, 793, 826, 826, 828, 828, 840, 840, 842, 842, 920, 920, 935, 935, 1023, 1023, 1026, 1026], "q = (1, 0, 1/2) ≡ (0, 1, 1/2)": [87, 87, 97, 97, 124, 124, 134, 134, 141, 141, 168, 168, 174, 174, 180, 180, 203, 203, 241, 241, 260, 260, 264, 264, 272, 272, 303, 303, 342, 342, 354, 354, 362, 362, 373, 373, 384, 384, 402, 402, 408, 408, 417, 417, 424, 424, 443, 443, 452, 452, 466, 466, 469, 469, 490, 490, 519, 519, 538, 538, 578, 578, 587, 587, 594, 594, 615, 615, 641, 641, 642, 642, 700, 700, 743, 743, 748, 748, 796, 796, 800, 800, 816, 816, 824, 824, 869, 869, 930, 930, 959, 959, 1005, 1005, 1035, 1035]}, "dispersion_cm-1": {"(ζ, 0, 0)": {"ζ = 0": [0, 0, 0, 60, 64, 100, 103, 110, 111, 114, 134, 135, 139, 154, 176, 182, 183, "…", 960, 1003, 1003, 1041, 1124], "ζ = 1/2*": [83, 86, 95, 96, 125, 128, 135, 139, 149, 161, 162, 167, 173, 185, 193, "…", 950, 1007, 1017, 1022, 1042], "ζ = 1": [85, 89, 93, 99, 123, 126, 131, 135, 138, 145, 159, 171, 174, 177, 179, "…", 960, 1006, 1009, 1025, 1040]}, "(0, ζ, 0)": {"ζ = 0": [0, 0, 0, 60, 64, 100, 103, 110, 111, 114, 134, 135, 139, 154, 175, 176, 190, "…", 956, 1003, 1016, 1041, 1124], "ζ = 1/2*": [63, 78, 92, 97, 97, 102, 105, 124, 131, 139, 143, 162, 163, 168, 178, "…", 959, 1002, 1013, 1032, 1082], "ζ = 1": [85, 89, 93, 99, 123, 126, 131, 135, 138, 145, 159, 171, 174, 177, 179, "…", 960, 1006, 1009, 1025, 1040]}, "(0, 0, ζ)": {"ζ = 0": [0, 0, 0, 60, 64, 103, 105, 110, 111, 134, 135, 139, 154, 175, 176, 182, 183, "…", 874, 1003, 1003, 1123, 1124], "ζ = 1/4*": [19, 21, 40, 53, 56, 99, 107, 114, 117, 122, 132, 135, 163, 176, 176, "…", 874, 1003, 1003, 1123, 1124], "ζ = 1/2": [38, 38, 40, 40, 76, 76, 111, 111, 123, 123, 127, 127, 174, 174, 176, 176, 187, 187, 210, 210, 218, 218, 256, 256, 266, 266, 292, 292, 296, 296, "…", 842, 842, 873, 873, 874, 874, 1003, 1003, 1124, 1124]}}, "density_of_states": {"bin_width_cm-1": 100, "percent_of_modes": [4, 12, 11, 14, 17, 8, 10, 6, 10, 3, 4, 0]}, "mean_frequency_cm-1": 486, "mean_frequency_by_element_cm-1": {"Sr": 140, "Si": 540, "O": 533}, "debye_temperature_of_the_mean_frequency_K": 932, "widest_gap_cm-1": 42, "branch_groups": [{"branches": 92, "range_cm-1": [0, 960], "kinetic_energy_percent": {"O": 62, "Si": 25, "Sr": 13}}, {"branches": 4, "range_cm-1": [1002, 1124], "kinetic_energy_percent": {"O": 68, "Si": 32}}], "zero_point_energy_meV_per_atom": 90.4, "vibrational_free_energy_meV_per_atom": {"50 K": 90, "100 K": 89, "200 K": 84, "298 K": 72, "600 K": 6, "1000 K": -133}, "vibrational_entropy_J_per_K_mol_atoms": {"50 K": 0.6, "100 K": 2.8, "200 K": 8.3, "298 K": 13.9, "600 K": 27.4, "1000 K": 39.0}, "isochoric_heat_capacity_J_per_K_mol_atoms": {"50 K": 1.6, "100 K": 5.0, "200 K": 11.6, "298 K": 16.1, "600 K": 21.8, "1000 K": 23.7}, "isochoric_specific_heat_at_298_K_J_per_g_K": 0.575, "mean_on_site_force_constant_N_per_m": {"Sr": 124, "Si": 590, "O": 320}, "rms_displacement_along_one_axis_at_298_K_Å": {"Sr": 0.079, "Si": 0.057, "O": 0.068}, "rms_displacement_along_one_axis_at_0_K_Å": {"Sr": 0.04, "Si": 0.039, "O": 0.05}, "rms_displacement_by_axis_at_298_K_Å": {"Sr": {"a": 0.066, "b": 0.07, "c": 0.098}, "Si": {"a": 0.055, "b": 0.055, "c": 0.061}, "O": {"a": 0.066, "b": 0.066, "c": 0.071}}}, "ground_state": {"method": "r²SCAN", "program": "dft", "energy_above_hull_meV_per_atom": 117, "magnetic_order": "none"}, "notes_on_the_results": {"notes": ["The optical frequencies at Γ are without the shift of the longitudinal modes, which takes none above the highest.", "The zone's boundary is listed only where a wave doubles the cell. The softest mode there has 38% of its kinetic energy on Sr, 36% on O and 26% on Si, and moves the atoms mostly along b.", "The remaining notes are on the crystal's structure and ground state.", "Learned potentials relaxed some other structures of this formula and put them higher, and DFT didn't calculate them, so one may still be lower."]}, "run_times": {"this_property": ["r²SCAN single point (32 atoms, 72 k-points): 36 s on 4 vCPUs (AMD EPYC).", "r²SCAN single point, 231 runs: from 15 s (32 atoms, 72 k-points) to 2.8 min (192 atoms, 12 k-points) on 16 vCPUs (AMD EPYC), summing to 4.6 h.", "r²SCAN DFPT permittivity and Born charges with their ground state (32 atoms, 30 k-points, further k-points of its own for the field's response): 20 s on 16 vCPUs (AMD EPYC).", "phonopy, phonon spectrum and thermal properties from given force constants (32 atoms): 35 s on 4 vCPUs (Intel Xeon).", "phonopy, phonon density of states from given force constants (32 atoms): 12 s on 4 vCPUs (Intel Xeon).", "phonopy, phonon dispersion from given force constants (32 atoms): 3 s on 4 vCPUs (Intel Xeon).", "Together these used 73 vCPU-hours."]}}